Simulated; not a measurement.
{"formula": "LaAgSi2", "space_group": "Cmcm", "property": "orbital make-up of the electronic states", "method": {"name": "r²SCAN, with Löwdin's projections of the states", "program": "our DFT code", "known_error": "In our tests on 61 crystals, our DFT code and VASP agreed within 0.05 eV on a centre and 1 point on a share nine times in ten, but another choice of orbitals often changes a share by 10 to 60% of itself, and typically moves a centre by 0.1 eV, or by 0.3 for an early metal's d and 0.7 for a metal's p."}, "notes": ["Our DFT code projects the states on free atoms' orbitals, made orthogonal by Löwdin's method, and our own script averages over energy, so counts and shares are approximate.", "A shell's centre is the mean energy of the middle 80% of its filled states, over all its element's atoms, and its marks are the means around their 10% and 90% points. Its count includes its share of the bonds, so a formally empty shell has one too.", "Energies are from the Fermi level, and states are counted down to −12 eV, or −17 for La 5d and Si 3p. A shell may have gaps between its marks, so its centre is a mean and needn't be a level. Weight in a distant band can pull a mark far out, and the centre too.", "Densities of states are of both spins, and are converged to about 5%, except beside narrow peaks and in dips. Those at the Fermi level are averaged over about 0.1 eV, so beside a steep edge they take in its tail.", "The rest of the states lies in shells that aren't named, such as most elements' outer s, or in no orbital, as between the atoms. Most metals' empty p shells aren't projected on, so their neighbours' counts and shares take in part of that weight.", "The d shell of La is wide enough to take in part of the neighbours' states, so its weight in the filled states and at the Fermi level can be too high.", "The f shell of La is empty in the free atom, so its count is mixed in from other states, and its weight in the filled states and at the Fermi level depends much on the projection."], "values": {"filled_shells": {"La 5d": {"electrons_per_atom": 2.3, "centre_eV": -2.65, "lower_mark_eV": -8.0, "upper_mark_eV": -0.5}, "La 4f": {"electrons_per_atom": 0.2, "centre_eV": -1.87, "lower_mark_eV": -6.1, "upper_mark_eV": -0.2}, "Ag 4d": {"electrons_per_atom": 9.7, "centre_eV": -5.62, "lower_mark_eV": -6.6, "upper_mark_eV": -4.3}, "Si 3p": {"electrons_per_atom": 2.9, "centre_eV": -3.47, "lower_mark_eV": -7.3, "upper_mark_eV": -1.1}}, "states_at_the_fermi_level_per_eV_per_atom": 0.26, "mean_states_per_eV_per_atom_in_ranges_from_the_fermi_level": {"−1.5 to 0 eV": 0.36, "−0.3 to 0 eV": 0.28, "0 to 0.3 eV": 0.3, "0 to 1.5 eV": 0.43}, "shares_at_the_fermi_level_percent": {"Si 3p": 39, "La 5d": 33, "La 4f": 10, "Ag 4d": 5, "the rest": 14}, "states_at_the_fermi_level_per_eV_per_atom_of_its_element": {"La 5d": 0.35, "La 4f": 0.1, "Ag 4d": 0.048, "Si 3p": 0.2}}, "structure": {"cell": {"a": 4.354, "b": 17.527, "c": 4.292}, "sites": [["La", "4c", 0, 0.099, 0.25], ["Ag", "4c", 0, 0.7521, 0.25], ["Si", "4c", 0, 0.3342, 0.25], ["Si", "4c", 0, 0.4675, 0.25]], "relaxed_in": "r²SCAN", "starting_structure": "a calculated one from the Materials Project"}, "ground_state": {"method": "r²SCAN", "program": "our DFT code", "energy_above_hull_meV_per_atom": 0, "magnetic_order": "none"}, "notes_on_the_results": {"notes": ["Within 1.5 eV of the Fermi level the density of states, per eV and atom and averaged over about 0.1 eV, is highest (0.59) at +1.40 eV. Within 1.5 eV of the Fermi level it is lowest (0.25) at +0.05 eV."]}, "run_times": {"this_property": ["Our DFT code, r²SCAN single point with density of states (8 atoms, 648 k-points, 3,840-point k-mesh for the density of states): 24 s on 16 vCPUs (AMD EPYC)."]}}